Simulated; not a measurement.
{"formula": "PdCuAu14", "space_group": "P4/mmm", "property": "electric field gradients and quadrupole couplings", "method": {"name": "r²SCAN", "program": "dft", "known_error": "These runs use's own PAW data, which differ from the ground state's."}, "notes": ["The gradients are for atoms at rest. Vzz is the tensor's principal value of largest size. A coupling is the size of eQVzz/h, for the isotope's tabulated quadrupole moment Q (Stone, IAEA, INDC(NDS)-0833, 2021). A site's number counts its element's sites in the structure's order.", "Spin–orbit coupling is left out, which can move the gradients at and beside Au. In our tests it moved some heavy elements' by next to nothing, and Bi's in Bi₂Se₃ by over half."], "caution": "Some of these results are doubtful; see the notes after them.", "structure": {"cell": {"a": 5.772, "c": 8.183}, "sites": [["Pd", "1a", 0, 0, 0], ["Cu", "1c", 0.5, 0.5, 0], ["Au", "1b", 0, 0, 0.5], ["Au", "1d", 0.5, 0.5, 0.5], ["Au", "2e", 0, 0.5, 0.5], ["Au", "2f", 0, 0.5, 0], ["Au", "8r", 0.2521, 0.2521, 0.2427]], "relaxed_in": "r²SCAN", "starting_structure": "a calculated one from the Alexandria database"}, "values": {"sites": {"Pd": {"Vzz_1e21_V_per_m2": 0.0}, "Cu": {"Vzz_1e21_V_per_m2": -0.29, "asymmetry": 0.0, "isotope": "63Cu", "quadrupole_coupling_size_MHz": 1.55, "highest_NQR_line_MHz": 0.773}, "Au1": {"Vzz_1e21_V_per_m2": 1.9, "asymmetry": 0.0, "Vzz_axis": "along c", "isotope": "197Au", "quadrupole_coupling_size_MHz": 25.2, "highest_NQR_line_MHz": 12.6}, "Au2": {"Vzz_1e21_V_per_m2": -0.9, "asymmetry": 0.0, "Vzz_axis": "along c", "isotope": "197Au", "quadrupole_coupling_size_MHz": 11.9, "highest_NQR_line_MHz": 5.96}, "Au3": {"Vzz_1e21_V_per_m2": 0.68, "asymmetry": 0.18, "Vzz_axis": "along c", "isotope": "197Au", "quadrupole_coupling_size_MHz": 9.04, "highest_NQR_line_MHz": 4.54}, "Au4": {"Vzz_1e21_V_per_m2": 5.72, "asymmetry": 0.51, "Vzz_axis": "at right angles to c (towards a neighbouring Cu)", "isotope": "197Au", "quadrupole_coupling_size_MHz": 75.6, "highest_NQR_line_MHz": 39.4}, "Au5": {"Vzz_1e21_V_per_m2": 3.31, "asymmetry": 0.48, "Vzz_axis": "along its bonds to Au and Cu", "isotope": "197Au", "quadrupole_coupling_size_MHz": 43.8, "highest_NQR_line_MHz": 22.7}}}, "ground_state": {"method": "r²SCAN", "program": "dft", "energy_above_hull_meV_per_atom": 6, "magnetic_order": "none"}, "notes_on_the_results": {"notes": ["At Au2, a coarser mesh of k-points changes the gradient by 9%.", "At Au3, a coarser mesh of k-points changes the gradient by 15%.", "At Au4, a coarser mesh of k-points changes the gradient by 7%.", "At Au5, a coarser mesh of k-points changes the gradient by 10%.", "By Löwdin's projections in the DFT code, Au1's d orbitals hold 9.78 electrons, and dxy + dx²−y² − (dxz + dyz)/2 − dz² is 0.00, with z along the axis of Vzz; Au4's d orbitals hold 9.76 electrons, and dxy + dx²−y² − (dxz + dyz)/2 − dz² is −0.01, with z along the axis of Vzz; Au5's d orbitals hold 9.77 electrons, and dxy + dx²−y² − (dxz + dyz)/2 − dz² is 0.00, with z along the axis of Vzz. These counts move charge from anions to cations, so they compare only between sites with like neighbours, and to about 0.03 electron. A positive imbalance makes Vzz more positive, but uneven p orbitals, which aren't counted, often outweigh it.", "At Pd, Vzz is under 0.005 in size, and is counted as zero.", "The gradient at Au1, Au2, Au3, Au4 and Au5 is less sure than the known error says. Those of linear gold(I) were 11 to 38% too small, and those of square-planar gold(III) up to 1.9 mm/s off, most of all where the measured one is near zero.", "At Cu, a coarser mesh of k-points may change the gradient by up to a quarter, or by 0.04 × 10²¹ V/m² where it is small."]}, "run_times": {"this_property": ["r²SCAN single point with electric field gradients (16 atoms, 720 k-points): 2.5 min on 4 vCPUs (Intel Xeon).", "r²SCAN single point with electric field gradients on a coarser k-mesh as a check (16 atoms, 360 k-points): 73 s on 4 vCPUs (Intel Xeon).", "r²SCAN single point (16 atoms, 768 k-points): 39 s on 16 vCPUs (AMD EPYC).", "Together these used 25 vCPU-minutes."]}}